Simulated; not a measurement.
{"formula": "Au2SnS3", "space_group": "Cmc2_1", "property": "infrared spectrum", "method": {"name": "r²SCAN+rVV10, from the harmonic vibrations at Γ and the Born charges, with the response to a field in r²SCAN", "program": "dft", "known_error": "In our tests of r²SCAN on 200 measured infrared and Raman lines of 41 crystals, half of the frequencies were within 1.6% and nine in ten within 7%, soft ones worst, but no intensity was compared with a measurement."}, "notes": ["By symmetry, the optical modes are 8A2, seen in Raman spectra alone; and 9A1 + 7B1 + 9B2, seen in both Raman and infrared spectra.", "Only a few kinds of bond are examined in naming a mode's motion, so it may also stretch others.", "The lines are at their harmonic, transverse frequencies. Stability away from Γ wasn't calculated. Intensities are areas, averaged over directions and for a mole of the formula as it's written. A relative one has the largest as 100, and is null where symmetry forbids the line. Brackets give the direction of the field that is absorbed. Only the main shares of the kinetic energy are given.", "The values leave out spin–orbit coupling.", "The remaining notes are on the crystal's structure and ground state.", "The gap in r²SCAN+rVV10 is typically 20 to 30% too narrow, by our tests."], "caution": "The crystal's structure or ground state is in some doubt; see the notes after the results.", "structure": {"cell": {"a": 11.494, "b": 8.135, "c": 6.391}, "sites": [["Au", "8b", 0.1495, 0.0057, 0], ["Sn", "4a", 0, 0.3532, 0.3381], ["S", "4a", 0, 0.3658, 0.7202], ["S", "8b", 0.1757, 0.2013, 0.2564]], "relaxed_in": "r²SCAN+rVV10", "starting_structure": "a calculated one from the Alexandria database"}, "values": {"infrared_active_lines": 25, "strongest_line_cm-1": 349, "its_intensity_km_per_mol": 303, "total_intensity_km_per_mol": 870, "highest_polar_longitudinal_frequency_cm-1": 389, "lines": [{"frequency_cm-1": 36, "symmetry": "B1 (∥ a)", "relative_intensity": 0, "raman_active": true, "kinetic_energy": "Au 93%"}, {"frequency_cm-1": 41, "symmetry": "A1 (∥ c)", "relative_intensity": 0, "raman_active": true, "kinetic_energy": "Au 84%"}, {"frequency_cm-1": 43, "symmetry": "A2", "relative_intensity": null, "raman_active": true, "kinetic_energy": "Au 59%, Sn 28%"}, {"frequency_cm-1": 46, "symmetry": "B2 (∥ b)", "relative_intensity": 0, "raman_active": true, "kinetic_energy": "Au 98%"}, {"frequency_cm-1": 49, "symmetry": "A2", "relative_intensity": null, "raman_active": true, "kinetic_energy": "Au 99%"}, {"frequency_cm-1": 51, "symmetry": "A1 (∥ c)", "relative_intensity": 0, "raman_active": true, "kinetic_energy": "Au 68%, Sn 26%"}, {"frequency_cm-1": 61, "symmetry": "A2", "relative_intensity": null, "raman_active": true, "kinetic_energy": "Au 43%, Sn 40%, S 17%"}, {"frequency_cm-1": 64, "symmetry": "A2", "relative_intensity": null, "raman_active": true, "kinetic_energy": "Au 75%, S 24%"}, {"frequency_cm-1": 64, "symmetry": "B2 (∥ b)", "relative_intensity": 0, "raman_active": true, "kinetic_energy": "Au 83%"}, {"frequency_cm-1": 68, "symmetry": "B1 (∥ a)", "relative_intensity": 0, "raman_active": true, "kinetic_energy": "Au 66%, S 25%"}, {"frequency_cm-1": 74, "symmetry": "B1 (∥ a)", "relative_intensity": 0, "raman_active": true, "kinetic_energy": "Au 53%, S 27%, Sn 20%"}, {"frequency_cm-1": 78, "symmetry": "A1 (∥ c)", "relative_intensity": 2, "raman_active": true, "kinetic_energy": "Au 58%, Sn 27%, S 15%"}, {"frequency_cm-1": 84, "symmetry": "A2", "relative_intensity": null, "raman_active": true, "kinetic_energy": "S 97%"}, {"frequency_cm-1": 90, "symmetry": "B2 (∥ b)", "relative_intensity": 5, "raman_active": true, "kinetic_energy": "Sn 46%, Au 29%, S 25%"}, {"frequency_cm-1": 96, "symmetry": "B1 (∥ a)", "relative_intensity": 13, "raman_active": true, "kinetic_energy": "S 69%, Sn 27%"}, {"frequency_cm-1": 114, "symmetry": "A1 (∥ c)", "relative_intensity": 0, "raman_active": true, "kinetic_energy": "Sn 75%, S 21%"}, {"frequency_cm-1": 122, "symmetry": "B2 (∥ b)", "relative_intensity": 3, "raman_active": true, "kinetic_energy": "Sn 83%, S 15%"}, {"frequency_cm-1": 270, "symmetry": "A1 (∥ c)", "relative_intensity": 26, "raman_active": true, "kinetic_energy": "S 85%", "motion": "stretches Sn–S"}, {"frequency_cm-1": 280, "symmetry": "B2 (∥ b)", "relative_intensity": 0, "raman_active": true, "kinetic_energy": "S 91%"}, {"frequency_cm-1": 280, "symmetry": "A2", "relative_intensity": null, "raman_active": true, "kinetic_energy": "S 81%"}, {"frequency_cm-1": 289, "symmetry": "B1 (∥ a)", "relative_intensity": 13, "raman_active": true, "kinetic_energy": "S 88%", "motion": "stretches Au–S"}, {"frequency_cm-1": 302, "symmetry": "A1 (∥ c)", "relative_intensity": 2, "raman_active": true, "kinetic_energy": "S 92%"}, {"frequency_cm-1": 306, "symmetry": "A2", "relative_intensity": null, "raman_active": true, "kinetic_energy": "S 83%, Au 15%", "motion": "stretches Au–S"}, {"frequency_cm-1": 310, "symmetry": "A1 (∥ c)", "relative_intensity": 28, "raman_active": true, "kinetic_energy": "S 82%, Au 16%", "motion": "stretches Au–S"}, {"frequency_cm-1": 316, "symmetry": "B2 (∥ b)", "relative_intensity": 18, "raman_active": true, "kinetic_energy": "S 84%", "motion": "stretches Au–S"}, {"frequency_cm-1": 321, "symmetry": "B2 (∥ b)", "relative_intensity": 2, "raman_active": true, "kinetic_energy": "S 81%"}, {"frequency_cm-1": 321, "symmetry": "B1 (∥ a)", "relative_intensity": 0, "raman_active": true, "kinetic_energy": "S 84%, Au 16%", "motion": "stretches Au–S"}, {"frequency_cm-1": 344, "symmetry": "A1 (∥ c)", "relative_intensity": 51, "raman_active": true, "kinetic_energy": "S 91%", "motion": "stretches Sn–S"}, {"frequency_cm-1": 349, "symmetry": "B2 (∥ b)", "relative_intensity": 100, "raman_active": true, "kinetic_energy": "S 86%", "motion": "stretches Sn–S"}, {"frequency_cm-1": 356, "symmetry": "B2 (∥ b)", "relative_intensity": 9, "raman_active": true, "kinetic_energy": "S 94%", "motion": "stretches Au–S and Sn–S"}, {"frequency_cm-1": 358, "symmetry": "A2", "relative_intensity": null, "raman_active": true, "kinetic_energy": "S 84%", "motion": "stretches Sn–S and Au–S"}, {"frequency_cm-1": 374, "symmetry": "A1 (∥ c)", "relative_intensity": 1, "raman_active": true, "kinetic_energy": "S 88%", "motion": "stretches Sn–S"}, {"frequency_cm-1": 386, "symmetry": "B1 (∥ a)", "relative_intensity": 12, "raman_active": true, "kinetic_energy": "S 86%", "motion": "stretches Sn–S"}]}, "ground_state": {"method": "r²SCAN+rVV10", "program": "dft", "energy_above_hull_meV_per_atom": 94, "magnetic_order": "none"}, "notes_on_the_results": {"notes": ["The Born charges, as means over directions and each element's atoms, are 0.21 for Au, 3.24 for Sn and −1.22 for S. A line's dipole needn't follow from the mean Born charges, since their principal values run from 0.00 to 0.52 for Au, from 2.53 to 4.05 for Sn and from −3.33 to −0.65 for S.", "The remaining notes are on the crystal's structure and ground state.", "The crystal's relaxation moved far from the starting structure.", "Learned potentials relaxed some other structures of this formula and put them higher, and DFT didn't calculate them, so one may still be lower."]}, "run_times": {"this_property": ["r²SCAN+rVV10 finite-difference Γ-point phonons with their ground state (12 atoms, 105 k-points): 3.9 min on 16 vCPUs (Intel Xeon).", "r²SCAN DFPT permittivity and Born charges with their ground state (12 atoms, 105 k-points, further k-points of its own for the field's response): 70 s on 16 vCPUs (Intel Xeon).", "Together these used 81 vCPU-minutes."]}}